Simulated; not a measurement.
{"formula": "Cs3Ag2ZnF9", "space_group": "P4/mmm", "property": "optical response and colour of a metal", "method": {"name": "r²SCAN", "program": "dft", "known_error": "In our tests on 21 metals, its reflectance near 633 nm missed the measured one by 4 percentage points in the median, but by 19 to 28 in copper, TiN and AuAl₂, and in an earlier test by 38 in VN."}, "notes": ["The spectrum is that of independent particles, without local fields or spin–orbit coupling. The free electrons' damping isn't calculated, but taken as 0.1 eV. The transitions between bands are smeared by 0.1 eV, and their lifetimes, which would smooth peaks and dips, are left out.", "A reflectance is a flat surface's at normal incidence, and the colour is that of its mirror reflection in daylight. They and ε are means over polarisations. The film is free-standing and has that mean ε, and the sunlight is AM1.5G. The sphere is far smaller than the wavelength, and a value for a range is a mean over photon energy. The dip is the lowest clear local minimum from 390 to 750 nm, and its place is only rough.", "The lowest plasmon is taken as the first energy at which ε₁ rises through zero with an ε₂ under 2, or under 5 if that zero is sharp. The strongest peak of energy loss can lie far higher."], "caution": "The crystal's structure or ground state is in some doubt; see the notes after the results.", "values": {"unscreened_plasma_energy_of_free_electrons_eV": 2.25, "least_unscreened_plasma_energy_over_polarisations_eV": 0.8, "polarisation_of_plasmon_and_onset": "across c", "lowest_plasmon_eV": 2.0, "interband_onset_eV": null, "width_of_clear_window_above_plasmon_eV": 6.51, "reflectance_percent": {"450 nm": 1, "550 nm": 3, "633 nm": 24, "650 nm": 33}, "permittivity_at_633_nm": {"ε1": 0.07, "ε2": 0.37}, "dip_in_reflectance": {"wavelength_nm": 490, "reflectance_percent": 0}, "interband_ε2": {"0.5 eV": 19, "0.75 eV": 5.6, "1 eV": 3.6, "1.25 eV": 2.3, "1.5 eV": 0.75, "2 eV": 0.31, "3 eV": 0.06, "5 eV": 0.04}, "colour_CIELAB": {"L*": 29, "a*": 37, "b*": 39, "C*": 54}, "sunlight_absorbed_by_an_opaque_piece_percent": 60, "daylight_through_a_10_nm_film_percent": 97, "width_of_hyperbolic_range_eV": 0.08, "absorption_of_a_small_sphere_in_water_um2_per_um3": {"400 to 700 nm": 2.9, "700 to 1350 nm": 40}, "mean_interband_ε2_from_800_to_2500_nm": 5.1}, "structure": {"cell": {"a": 4.329, "c": 13.267}, "sites": [["Cs", "1a", 0, 0, 0], ["Cs", "2g", 0, 0, 0.3404], ["Ag", "2h", 0.5, 0.5, 0.1719], ["Zn", "1d", 0.5, 0.5, 0.5], ["F", "1c", 0.5, 0.5, 0], ["F", "2e", 0, 0.5, 0.5], ["F", "2h", 0.5, 0.5, 0.3516], ["F", "4i", 0, 0.5, 0.1697]], "relaxed_in": "r²SCAN", "starting_structure": "a calculated one, made by putting other elements into a structure from the Materials Project or the Crystallography Open Database and relaxing it with the learned potential PET-OMat"}, "ground_state": {"method": "r²SCAN", "program": "dft", "energy_above_hull_meV_per_atom": 23, "magnetic_order": "none"}, "notes_on_the_results": {"notes": ["The free electrons' plasma energy is 2.25 eV (2.7 across c and 0.8 along c). The plasmon is given for light polarised across c, where the crystal conducts best. With the transitions between bands, the lowest plasmon lies at 2.00 eV, where that polarisation's ε₁ rises through zero and ε₂, with the free electrons' part, is 0.35. By axis, the lowest plasmons are: 2.00 eV across c and 1.76 eV (a zero at 0.13 eV is too damped) along c.", "Up to 8 eV, the mean ε₂ of the transitions between bands has a local peak of 19 at 0.5 eV. For light polarised across c, the ε₂ of the transitions between bands is already over 1 at 0.3 eV, the lowest energy that is looked at, so no onset is given. But it falls under 1 higher up. Counting only energies below 5 eV, it stays there longest from 1.36 eV, and that stretch ends at 8.51 eV. It stays under 1 from the plasmon up to 8.51 eV, which is a clear window of 6.51 eV.", "At 633 nm, by axis, ε is −0.12 + 0.34i across c and 0.45 + 0.45i along c. Depending on the polarisation, it reflects 33% across c and 5% along c, a contrast of 28 points.", "Between 0.5 and 5 eV, a small sphere of it in water absorbs with its most prominent peak at 1.39 eV, where its cross-section for each volume is 97 μm² per μm³ and ε is −3.1 + 1.1i for the polarisation that absorbs most. The sphere's plasmon needs ε₁ near −3.5 and a small ε₂.", "From 0.3 eV, the lowest energy that is looked at, to 0.38 eV the crystal is hyperbolic: ε₁ is negative for one polarisation and positive for another, and in both larger in size than ε₂. The loss matters least at 0.30 eV, where ε is −66 + 36i across c and 24 + 14i along c. Its upper end is set by the positive ε₁, and just beyond it ε is 25 + 27i along c.", "The remaining notes are on the crystal's structure and ground state.", "The ground state's Fermi level lies about 0.9 eV below a gap of about 3.3 eV, with 2 holes between them for every 15 atoms.", "By the formula's charges, there are holes on its Ag or its anions, which r²SCAN may spread too far. So the real crystal may have moments or a gap, as most other salts with such holes do in our calculations."]}, "run_times": {"this_property": ["r²SCAN single point with independent-particle optics (15 atoms, 256 k-points, 128-point k-mesh for the optics, 145 bands, k·p interpolation between the k-points): 2.4 min on 4 vCPUs (Intel Xeon)."]}}